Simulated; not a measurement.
{"formula": "Y5Si3", "space_group": "I4/mcm", "property": "Bader charges", "method": {"name": "r²SCAN, with Bader's analysis of the density", "program": "our DFT code", "known_error": "In our tests on over 100 crystals, our DFT code's and VASP's mean charges of an element differed by 0.01 e in the median, and by about 0.3 e at most, in perchlorates, where our DFT code's match a calculation with all the electrons."}, "notes": ["Sites are numbered by element in the order of the structure's list, and are given only where an element's atoms differ by 0.05 e or more.", "A Bader charge is not an oxidation state: in a salt it's usually smaller, and in an alloy it also counts how the atoms share the space.", "Our own script averages the atoms' charges, and gives any maximum of the density on a bond between two like atoms of a non-metal or metalloid to those atoms.", "Electrons between the atoms, as in an electride, count as an atom's unless the density has a maximum there."], "caution": "The crystal's structure or ground state is in some doubt; see the notes after the results.", "values": {"mean_charges_e": {"Y": 1.36, "Si": -2.24}, "charges_of_unlike_sites_e": {"Y1": 1.4, "Y2": 1.35, "Si1": -2.51, "Si2": -2.11}, "mean_basin_volumes_Å3": {"Y": 18.8, "Si": 33.1}, "electrons_outside_the_atoms_per_formula_unit": 0.09}, "structure": {"cell": {"a": 7.552, "c": 13.634}, "sites": [["Y", "4c", 0, 0, 0], ["Y", "16l", 0.1711, 0.6711, 0.1442], ["Si", "4a", 0, 0, 0.25], ["Si", "8h", 0.375, 0.875, 0]], "relaxed_in": "r²SCAN", "starting_structure": "a calculated one from the Alexandria database"}, "ground_state": {"method": "r²SCAN", "program": "our DFT code", "energy_above_hull_meV_per_atom": 62, "magnetic_order": "ferromagnetic"}, "notes_on_the_results": {"notes": ["The density has maxima away from the nuclei, whose 0.09 electrons per formula unit belong to no atom.", "The remaining notes are on the crystal's structure and ground state.", "The crystal lies 62 meV per atom above another structure of this formula, one from the Materials Project in space group P6_3/mcm.", "DFT often gives a metal weak moments that the real one lacks, so this one's may not be real."]}, "run_times": {"this_property": ["Our DFT code, r²SCAN single point with Bader charges (16 atoms, 256 k-points, spin-polarised): 58 s on 16 vCPUs (AMD EPYC)."]}}